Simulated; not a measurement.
{"material": "amorphous In₆₂Ge₂₅Al₈Sn₅ oxide", "family": "amorphous oxide semiconductors", "design": {"base": "In", "second": "Sn", "second_percent": 5, "third": "Al", "third_percent": 8, "fourth": "Ge", "fourth_percent": 25}, "nominal_atomic_percent": {"Al": 3.02, "Ge": 9.43, "In": 23.4, "O": 62.26, "Sn": 1.89}, "method": "One cell of this glass, which learned potentials quenched from the melt and DFT then relaxed. One cell's values scatter about the glass's. Springs kept the hot anions from pairing. So fast a quench leaves more disorder than a real glass has, and the composition may really crystallise or unmix. VASP then calculated the cells in r²SCAN+rVV10 at one k-point, without spin. A cell counts as relaxed if no force is over 0.15 eV/Å. A learned potential proposes how the ions follow a strain or a field, and directions in which it slides are pinned. That can leave one cell's modulus a fifth too high. The moduli are Voigt's averages, an upper bound. Neighbours are counted within 1.32 times the cation's usual distance to its three nearest anions, and their means are over the cations. The mean bond length averages each kind of bond's median. The formation energy is from the elements' crystals and molecules, whose runs had their own cutoff and k-meshes, with no correction. The electrons' responses are plain r²SCAN's. The spectrum is of independent electrons on a finer mesh, with the empty bands raised by HSE06's shift. Tauc's line is fitted where α is 30,000 to 200,000 per cm, and no gap is given where it ends well below the cells' lowest transitions. The index is at 633 nm, from ε∞ in a finite field, with that spectrum's dispersion.", "check_against_measurements": {"summary": "Against measurements on dense films and bulk glasses of oxides and oxynitrides, this method's mean error, and its root-mean-square error in a change, were: density 1% low and 5% (45 cases); Young's modulus 18% low and 21% (29 cases); index 1% high and 3% (34 cases); dielectric constant κ 3% low and 37% (76 cases); Tauc gap 13% low and 23% (31 cases, and 1 with no value). Over amorphous materials of all sorts, they were 1% high and 2% for 50 bond lengths, and 1% high and 13% for 53 coordination numbers. No formation energy or thermal conductivity was compared.", "properties": {"density": {"bar": "met", "least_change_taken_as_resolved": "12%"}, "Young's modulus": {"bar": "missed, with an error in a change of 21% (23% among films), against a bar of 11% and 64% for predicting no change", "least_change_taken_as_resolved": "26%"}, "refractive index": {"bar": "missed, with an error in a change of 4.1% among films, against a bar of 3.5% and 19% for predicting no change", "least_change_taken_as_resolved": "7%"}, "dielectric constant κ": {"bar": "missed, with an error in a change of 37% (45% among films), against a bar of 15% and 90% for predicting no change", "least_change_taken_as_resolved": "57%"}, "mean bond length": {"bar": "missed, with an error in a change of 2.7% among films, against a bar of 2% and 22% for predicting no change", "least_change_taken_as_resolved": "4%"}, "mean coordination number": {"bar": "missed, with an error in a change of 13% (15% among films), against a bar of 10% and 69% for predicting no change", "least_change_taken_as_resolved": "17%"}}}, "atoms_in_the_cell": {"Al": 3, "Ge": 9, "In": 23, "O": 61, "Sn": 2}, "density_g_per_cm3": 6.09, "youngs_modulus_gpa": 101.392, "mean_coordination": 5.27, "mean_bond_length_angstrom": 2.052, "formation_energy_ev_per_atom": -1.893, "static_dielectric_constant": 14.124, "refractive_index": 1.999, "bulk_modulus_gpa": 89.958, "shear_modulus_gpa": 38.636, "electronic_dielectric_constant": 3.82, "hse06_gap_between_levels_at_gamma_ev": 2.68, "failures": [], "structure_from_the_learned_potential": {"cubic_cell_side_angstrom": 10.796, "positions_angstrom": {"Al": [[0.923, 7.283, 0.511], [7.614, 5.704, 5.841], [7.973, 4.207, 8.545]], "Ge": [[5.646, 1.661, 5.045], [2.084, 8.16, 4.02], [3.439, 1.757, 7.295], [4.408, 0.459, 0.218], [7.543, 9.795, 4.869], [0.964, 7.118, 8.312], [0.78, 1.519, 6.747], [5.758, 5.236, 10.49], [3.232, 2.922, 2.106]], "In": [[4.917, 7.372, 5.823], [3.705, 6.276, 1.928], [9.913, 8.058, 5.922], [7.426, 7.257, 8.519], [5.906, 10.364, 8.141], [7.115, 1.871, 10.281], [0.523, 1.761, 3.895], [4.89, 4.382, 7.59], [4.704, 9.79, 3.188], [7.032, 7.137, 2.97], [10.008, 9.68, 9.174], [8.493, 1.347, 6.696], [2.27, 9.725, 6.962], [2.529, 4.13, 9.996], [6.984, 9.383, 0.363], [10.386, 4.304, 6.32], [6.445, 3.942, 2.856], [4.121, 7.738, 9.594], [9.927, 4.871, 3.06], [10.188, 4.895, 10.435], [2.723, 4.534, 4.899], [1.362, 10.614, 1.384], [9.713, 8.968, 2.675]], "O": [[7.958, 5.324, 2.412], [6.692, 0.448, 5.859], [1.189, 5.634, 9.394], [2.349, 2.511, 6.012], [8.035, 9.085, 9.262], [0.523, 8.682, 1.454], [0.321, 6.3, 6.855], [4.504, 0.891, 4.039], [5.116, 7.765, 2.398], [1.158, 0.185, 5.584], [6.252, 6.888, 10.262], [4.968, 2.512, 6.485], [9.792, 2.785, 2.723], [2.876, 10.514, 0.053], [0.326, 8.81, 7.5], [8.539, 3.456, 7.088], [3.552, 3.073, 8.511], [0.767, 4.153, 4.382], [8.753, 5.657, 9.172], [9.088, 5.262, 4.98], [2.574, 6.484, 3.652], [5.535, 8.133, 7.681], [5.22, 9.433, 9.982], [0.355, 8.182, 4.239], [0.515, 3.077, 7.818], [4.112, 0.08, 7.114], [7.456, 0.933, 8.421], [2.587, 7.909, 8.208], [8.211, 7.17, 6.64], [8.837, 10.0, 6.042], [7.708, 10.7, 3.354], [2.696, 4.428, 1.307], [2.712, 7.234, 0.382], [8.972, 3.08, 9.788], [10.227, 2.116, 5.61], [8.244, 0.331, 0.469], [2.004, 1.712, 2.479], [3.097, 8.463, 5.448], [5.249, 1.131, 9.641], [2.64, 9.428, 2.94], [4.25, 5.431, 9.515], [1.947, 0.901, 8.055], [4.078, 3.695, 3.476], [0.088, 0.273, 10.47], [3.828, 5.569, 6.281], [7.149, 2.523, 1.508], [6.85, 2.784, 4.474], [10.788, 5.929, 1.33], [0.762, 3.223, 10.672], [0.103, 7.794, 9.784], [6.282, 6.062, 4.72], [5.52, 10.608, 1.454], [5.963, 8.954, 4.721], [8.138, 8.208, 1.529], [6.754, 5.234, 7.402], [8.461, 8.258, 4.2], [5.371, 5.022, 1.365], [10.376, 0.201, 2.658], [4.17, 2.189, 0.855], [10.189, 0.725, 7.91], [6.495, 3.903, 9.605]], "Sn": [[8.574, 1.285, 2.21], [10.668, 1.965, 9.453]]}}, "structure_relaxed_by_dft": {"cubic_cell_side_angstrom": 10.776, "positions_angstrom": {"Al": [[0.92, 7.284, 0.517], [7.601, 5.677, 5.824], [7.961, 4.205, 8.527]], "Ge": [[5.63, 1.654, 5.042], [2.088, 8.143, 4.018], [3.437, 1.75, 7.301], [4.392, 0.448, 0.18], [7.519, 9.761, 4.867], [0.953, 7.106, 8.298], [0.774, 1.51, 6.74], [5.762, 5.24, 10.489], [3.244, 2.91, 2.108]], "In": [[4.905, 7.345, 5.81], [3.699, 6.274, 1.922], [9.893, 8.031, 5.907], [7.413, 7.248, 8.498], [5.918, 10.342, 8.112], [7.096, 1.874, 10.264], [0.521, 1.757, 3.889], [4.881, 4.375, 7.598], [4.704, 9.774, 3.173], [7.03, 7.099, 2.945], [9.975, 9.673, 9.158], [8.473, 1.36, 6.666], [2.265, 9.704, 6.961], [2.529, 4.122, 10.003], [6.96, 9.351, 0.369], [10.38, 4.3, 6.299], [6.439, 3.937, 2.881], [4.111, 7.733, 9.57], [9.922, 4.859, 3.048], [10.171, 4.896, 10.417], [2.73, 4.506, 4.899], [1.364, 10.6, 1.383], [9.695, 8.947, 2.672]], "O": [[7.96, 5.297, 2.381], [6.666, 0.428, 5.86], [1.184, 5.612, 9.365], [2.345, 2.505, 6.008], [7.996, 9.089, 9.226], [0.52, 8.682, 1.451], [0.32, 6.287, 6.829], [4.494, 0.9, 4.01], [5.124, 7.761, 2.372], [1.158, 0.178, 5.569], [6.258, 6.894, 10.257], [4.959, 2.515, 6.478], [9.766, 2.776, 2.718], [2.854, 10.479, 0.027], [0.315, 8.793, 7.488], [8.52, 3.475, 7.057], [3.536, 3.075, 8.511], [0.778, 4.132, 4.365], [8.744, 5.66, 9.147], [9.082, 5.264, 4.959], [2.601, 6.465, 3.667], [5.519, 8.111, 7.671], [5.198, 9.431, 9.961], [0.355, 8.144, 4.224], [0.511, 3.077, 7.811], [4.108, 0.072, 7.099], [7.451, 0.958, 8.397], [2.58, 7.889, 8.188], [8.182, 7.16, 6.614], [8.834, 9.984, 6.023], [7.658, 10.676, 3.348], [2.689, 4.426, 1.332], [2.703, 7.227, 0.377], [8.951, 3.084, 9.766], [10.2, 2.116, 5.598], [8.226, 0.321, 0.466], [2.005, 1.703, 2.479], [3.094, 8.451, 5.447], [5.235, 1.141, 9.586], [2.643, 9.407, 2.927], [4.247, 5.436, 9.518], [1.943, 0.894, 8.056], [4.108, 3.678, 3.48], [0.082, 0.28, 10.463], [3.821, 5.554, 6.279], [7.117, 2.514, 1.517], [6.87, 2.753, 4.483], [0.002, 5.928, 1.335], [0.76, 3.216, 10.672], [0.089, 7.782, 9.773], [6.268, 6.014, 4.692], [5.506, 10.609, 1.441], [5.932, 8.927, 4.725], [8.138, 8.178, 1.509], [6.737, 5.233, 7.392], [8.432, 8.229, 4.184], [5.369, 5.018, 1.383], [10.346, 0.198, 2.669], [4.128, 2.188, 0.807], [10.164, 0.726, 7.894], [6.487, 3.906, 9.592]], "Sn": [[8.545, 1.275, 2.209], [10.646, 1.967, 9.441]]}}, "run_times": ["melt and quench on the learned potential PET-MAD-S 1.6 (with VASP's single points, to correct its pressure), 6 runs (98 to 101 atoms): 2,268 to 8,767 s each on 16 vCPUs (AMD EPYC, Intel Xeon).", "r²SCAN+rVV10 relaxation in VASP, 6 runs (98 to 101 atoms): 630 to 1,789 s each on 16 vCPUs (AMD EPYC).", "r²SCAN response to a field in VASP, 4 runs (98 to 101 atoms): 1,297 to 5,086 s each on 16 vCPUs (AMD EPYC, Intel Xeon).", "r²SCAN+rVV10 force constants in VASP, 4 runs (98 to 101 atoms): 1,150 to 1,986 s each on 16 vCPUs (AMD EPYC).", "r²SCAN+rVV10 elastic constants in VASP, 6 runs (98 to 101 atoms): 2,087 to 3,332 s each on 16 vCPUs (AMD EPYC).", "HSE06 levels in VASP, 4 runs (98 to 101 atoms): 205 to 350 s each on 16 vCPUs (AMD EPYC, Intel Xeon).", "r²SCAN optical spectrum in VASP, 4 runs (98 to 101 atoms): 1,322 to 4,182 s each on 16 vCPUs (AMD EPYC)."]}